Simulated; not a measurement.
{"property": "formation energy and charge levels of a defect in a 2D semiconductor or insulator", "host": "monolayer MoTe₂ (2H)", "formula": "MoTe2", "defect": "an adatom of Br", "symbol": "Br_ad", "series": ["Adatoms on monolayer MoTe₂, with what is put in changing", "Monolayers with Br as an adatom, with the host changing"], "method": "Plane-wave PAW DFT in our DFT code, on a free-standing monolayer that repeats only in its plane, with no symmetry and no vibrations. r²SCAN+rVV10 made 90 rough relaxations in a cell of 36 sites at one k-point, from different sites, remade bonds, random moves and net spins, and from the lowest neutral shapes among 120 relaxations in the learned potential PET-MAD and in another. r²SCAN+rVV10 relaxed the lowest few at each charge in the main cell of 108 sites at Γ, and HSE06, which has no dispersion here, relaxed the lowest few of those, and each charge's shape at the next. r²SCAN+rVV10 also tried HSE06's lowest. rev-vdW-DF2 relaxed only r²SCAN+rVV10's lowest, or failing that HSE06's. Each of these three functionals has its own lattice, which is held. Forces were brought under 0.025 eV/Å. The charges from −2 to +2 were tried. The screened hybrid is a single point on HSE06's structure. It is r²SCAN with a share of exact exchange that follows the sheet's calculated screening, from 5% at short range to 100% at long range. Spin–orbit coupling is only in the values that name it, which are single points with any moment along the normal. Each listed charge's lowest state in the main cell was tested by our DFT code's search for lower electronic states. A charged cell is corrected to a lone defect by our own form of the dielectric-slab correction (after Komsa and others, Phys. Rev. X 4, 031044), with r²SCAN+rVV10's static polarisabilities and the far atoms' potentials.", "lab_check_and_known_error": "This kind missed its lab check for levels, sites and ionisation energies, and passed it for the type of doping. The levels were measured by tunnelling in Mo and W dichalcogenides on substrates, while these sheets are free, and are themselves uncertain by 0.1 to 0.35 eV. With spin–orbit shifts added, HSE06's one-electron levels missed 21 measured depths by 0.30 eV on average (14% of the gap, against a mark of 10%), mostly by being shallower, and ordered 87% of clearly different pairs rightly. Its charge transition levels missed 12 by 0.29 eV (15%), the screened hybrid's by 0.27 (14%), and both ordered only 55% rightly. HSE06 had the measured type of doping in 24 of 26 cases, and the site, shape or spin in 10 of 14, some of them measured on thicker crystals, and two hosts' ionisation energies missed by 3% on average. Before doubtful measurements were set aside those were 25 of 29, 10 of 15 and, for three hosts, 6%. No formation energy was checked against a measurement. In r²SCAN+rVV10, and mostly in Mo and W dichalcogenides, a cell about twice as large moved formation energies and levels by 0.02 eV on average (under 1% of the mean energy or gap), though a shallow carrier's can move by 0.2. In that functional VASP repeated 49 formation energies to 0.02 eV on average (0.7% of their mean size), and 99 levels to under 0.01 eV (0.3% of the gap). In 59 cases from across this kind, a search with three times the starts found an HSE06 state that was over 0.1 eV lower (4% of a typical gap) at 10 of 195 charges, by up to 0.85 eV, though at none in a Mo or W dichalcogenide.", "definitions": "A defect counts as named while its guests stay near their sites and no other atom leaves its own by most of a bond. Other defects of the same atoms, such as swaps, weren't searched in full. Charge transition levels are thermodynamic, between the lowest shapes and spins found at each charge, and include the weakly screened energy of charging a sheet in vacuum. Of the band gaps, only the screened hybrid's and G₀W₀'s have that energy too, so a level just beyond another method's edge (a negative depth) can be inside a free sheet's gap. The screened hybrid's depths can be a few tenths of an eV too large, as its gap is mostly wider than G₀W₀'s and lacks spin–orbit coupling. A substrate or a dielectric would narrow the gap, and make donors and acceptors shallower. A carrier spreads over the cell if its mean weight on the outer half of the atoms is over 60% of that on all. A charge that is only such a carrier isn't counted, and a method that doesn't hold a charge has no value for its levels. A defect that is positive at mid-gap acts as a donor, and one that is negative as an acceptor, while a neutral one may still be a deep trap. There two charges are given where a level lies within 0.1 eV, and a neutral defect's spread carrier counts as given up. The screening length is 2π times the in-plane polarisability. One-electron levels are Kohn–Sham eigenvalues above that method's valence band, aligned by the far atoms with no charge correction. They're among the ten bands on either side of the last filled one, less those that spread over the cell. Without spin or spin–orbit coupling each holds two electrons. HSE06's solid reservoirs have r²SCAN+rVV10's cells, which are scaled to its own minimum unless they hold layers, chains or molecules. In a limit that is rich in one of the host's elements, the monolayer sets the other's, and no further compound is considered. A method in which the monolayer is unstable against its elements has no such limits. Heights count from the bent sheet, and nearest atoms are in Å from the defect's middle, with z along the normal. Moments are Hirshfeld's. A small v is a vacancy.", "notes": ["At the charge +2, r²SCAN+rVV10 didn't hold a further hole at the defect.", "At the charge -2 an atom drifted away from the sheet in at least one method, so the levels and the stable charges leave it out."], "host_values": {"lattice_constants_Å": {"HSE06": [3.512], "r²SCAN+rVV10": [3.54], "rev-vdW-DF2": [3.538]}, "bonds_in_HSE06_Å": {"Mo–Te": [2.7]}, "band_gap_eV": {"HSE06": 1.57, "screened hybrid": 1.9, "r²SCAN+rVV10": 1.17, "rev-vdW-DF2": 1.11, "r²SCAN+rVV10 with spin–orbit coupling": 1.04, "G₀W₀ from r²SCAN, on HSE06's structure": 1.67}, "valence_band_from_the_vacuum_eV": {"HSE06": -5.22, "screened hybrid": -5.4, "r²SCAN+rVV10": -5.08, "rev-vdW-DF2": -5.08, "r²SCAN+rVV10 with spin–orbit coupling": -4.95}, "static_screening_length_in_r²SCAN+rVV10_Å": 67.6, "carriers_trapped_by_the_perfect_sheet": {"about": "In the same cells and methods, the sheet with no defect was searched for a pair of holes or of electrons that traps itself, from joined atoms and broken bonds, and in HSE06 for a single carrier, from a few distortions. A positive depth means that they are lower trapped than in the band, and a negative one that the state is metastable. No barrier to trapping was calculated, and none of this was checked against a measurement.", "states": [{"carriers": "an electron", "structure_in_HSE06": "No bond is made or broken. The largest moment is 0.78 μB, on Mo.", "transition": "(0/-1)", "below_the_conduction_band_eV": {"HSE06": -0.06, "screened hybrid": 0.02}}, {"carriers": "two electrons", "structure_in_HSE06": "No bond is made or broken. The largest moment is 0.80 μB, on Mo.", "transition": "(0/-2)", "below_the_conduction_band_eV": {"HSE06": -0.33, "screened hybrid": -0.24}}]}, "formation_energy_eV_per_formula_unit": {"HSE06": -1.0, "r²SCAN+rVV10": -0.66, "rev-vdW-DF2": -0.53}}, "formation_energy_when_neutral_eV": {"from solid Br (Cmce)": {"HSE06": 0.33, "r²SCAN+rVV10": 0.3, "rev-vdW-DF2": 0.31}}, "energy_released_as_the_free_neutral_atom_joins_the_sheet_eV": {"HSE06": 0.84, "r²SCAN+rVV10": 1.17, "rev-vdW-DF2": 1.24}, "charge_with_the_Fermi_level_at_mid_gap": {"HSE06": "-1", "screened hybrid": "-1", "r²SCAN+rVV10": "0 or -1", "rev-vdW-DF2": "-1"}, "charges_stable_within_the_gap": {"HSE06": [1, 0, -1], "screened hybrid": [1, 0, -1]}, "charge_transition_levels": [{"transition": "(+1/0)", "from_the_vacuum_eV": {"HSE06": -4.93, "screened hybrid": -4.98, "r²SCAN+rVV10": -4.97, "rev-vdW-DF2": -5.04, "r²SCAN+rVV10 with spin–orbit coupling": -4.96}, "above_the_valence_band_eV": {"HSE06": 0.29, "screened hybrid": 0.42, "r²SCAN+rVV10": 0.11, "rev-vdW-DF2": 0.04, "r²SCAN+rVV10 with spin–orbit coupling": -0.01}, "below_the_conduction_band_eV": {"HSE06": 1.28, "screened hybrid": 1.49, "r²SCAN+rVV10": 1.07, "rev-vdW-DF2": 1.07, "r²SCAN+rVV10 with spin–orbit coupling": 1.05}}, {"transition": "(0/-1)", "from_the_vacuum_eV": {"HSE06": -4.54, "screened hybrid": -4.55, "r²SCAN+rVV10": -4.57, "rev-vdW-DF2": -4.67, "r²SCAN+rVV10 with spin–orbit coupling": -4.55}, "above_the_valence_band_eV": {"HSE06": 0.67, "screened hybrid": 0.85, "r²SCAN+rVV10": 0.5, "rev-vdW-DF2": 0.41, "r²SCAN+rVV10 with spin–orbit coupling": 0.39}, "below_the_conduction_band_eV": {"HSE06": 0.9, "screened hybrid": 1.05, "r²SCAN+rVV10": 0.67, "rev-vdW-DF2": 0.7, "r²SCAN+rVV10 with spin–orbit coupling": 0.64}}], "agreement_of_the_methods": "HSE06, r²SCAN+rVV10 and rev-vdW-DF2 agree on the sign of the formation energy from the elements, and span 0.03 eV, or 9% of the largest. HSE06, screened hybrid, r²SCAN+rVV10 and rev-vdW-DF2 agree on its charge at mid-gap, though a level lies close to there. From the vacuum, the 4 functionals' (+1/0) levels span 0.11 eV, or 7% of HSE06's gap. From the vacuum, the 4 functionals' (0/-1) levels span 0.13 eV, or 8% of HSE06's gap.", "states": [{"charge": 1, "method": "HSE06", "net_spin_μB": 0, "structure": "One Br lies 2.19 Å beyond the sheet's outer plane of atoms, in line with a site of Te along the normal, with 1 Te at 2.52 Å. Of the host's atoms, these have drawn together: Te–Te from 3.57 to 3.08 Å.", "Bader_charges_e": ["Br -0.35"], "one_electron_levels_in_the_gap_eV": {"HSE06": ["1.19: empty, 40% on Te, 37% on Mo, 23% on Br", "1.45: empty, 80% on Mo, 20% on Te", "1.53: empty, 63% on Mo, 37% on Te"], "r²SCAN+rVV10 with spin–orbit coupling": ["0.63 (×2): empty"]}, "charge_correction_eV": 0.65, "nearest_atoms": ["Br 0.00 0.00 3.98", "Te 0.01 0.00 1.46", "Te -3.55 0.00 1.84", "Te -1.77 -3.09 1.84", "Te -1.77 3.09 1.84", "Te 1.79 -3.08 1.84", "Te 1.79 3.09 1.84", "Te 3.57 0.00 1.84"]}, {"charge": 0, "method": "HSE06", "net_spin_μB": 1, "structure": "One Br lies 2.63 Å beyond the sheet's outer plane of atoms, leaning from its nearest atom, with 1 Te at 2.83 Å.", "largest_moments_μB": ["Br 0.42", "Mo 0.27", "Te 0.21"], "Bader_charges_e": ["Br -0.43"], "one_electron_levels_in_the_gap_eV": {"HSE06": ["0.90: down, empty, 35% on Br, 35% on Te, 30% on Mo"], "r²SCAN+rVV10 with spin–orbit coupling": ["0.44: empty"]}, "nearest_atoms": ["Br 0.00 0.00 4.43", "Te 0.69 0.39 1.72", "Te -2.84 0.39 1.81", "Te -1.07 -2.67 1.81", "Te -1.06 3.45 1.81", "Te 2.47 -2.66 1.81"], "next_states_found": [{"higher_by_eV": {"HSE06": 0.17}, "net_spin_μB": 1, "structure": "One Br lies 2.58 Å beyond the sheet's outer plane of atoms, in a hollow, with 3 Te at 3.26, 3.29 and 3.31 Å."}]}, {"charge": -1, "method": "HSE06", "net_spin_μB": 0, "structure": "One Br lies 2.66 Å beyond the sheet's outer plane of atoms, in a hollow, with 3 Te at 3.34 Å.", "Bader_charges_e": ["Br -0.71"], "one_electron_levels_in_the_gap_eV": {"HSE06": ["0.14: filled, 52% on Mo, 26% on Te, 22% on Br"], "r²SCAN+rVV10 with spin–orbit coupling": ["0.10 (×2): filled"]}, "charge_correction_eV": 0.84, "nearest_atoms": ["Br 0.00 0.00 4.47", "Te 0.00 -2.04 1.82", "Te 1.77 1.02 1.83", "Te -1.77 1.03 1.82", "Te 3.51 -2.02 1.80", "Te -3.51 -2.02 1.80", "Te 0.00 4.06 1.80", "Mo 1.74 -1.00 0.03", "Mo 0.00 2.02 0.03", "Mo -1.75 -1.01 0.03"], "next_states_found": [{"higher_by_eV": {"HSE06": 0.14}, "net_spin_μB": 0, "structure": "One Br lies 2.84 Å beyond the sheet's outer plane of atoms, in line with a site of Mo along the normal, with 3 Te at 3.46 Å. No covalent bond's length joins the Br to the sheet."}]}], "lowest_neutral_shapes_of_the_search": [{"method": "r²SCAN+rVV10, roughly, in the small cell", "above_the_lowest_eV": 0.0, "net_spin_μB": 1, "structure": "One Br lies 2.61 Å beyond the sheet's outer plane of atoms, leaning from its nearest atom, with 1 Te at 2.82 Å."}, {"method": "r²SCAN+rVV10, roughly, in the small cell", "above_the_lowest_eV": 0.12, "net_spin_μB": 1, "structure": "One Br lies 2.56 Å beyond the sheet's outer plane of atoms, in a hollow, with 3 Te at 3.24, 3.29 and 3.34 Å."}], "run_times": ["r²SCAN+rVV10 single point in our DFT code (36 atoms): 14 s on 4 vCPUs (AMD EPYC).", "r²SCAN+rVV10 rough relaxations of the search, up to eight in turn, in our DFT code, 17 runs (37 atoms): 107 to 9,007 s each on 4 vCPUs (AMD EPYC, Intel Xeon).", "relaxations with a learned potential, and not DFT (37 atoms): 9 s on one shared H100.", "relaxations with the learned potential PET-MAD, and not DFT (37 atoms): 98 s on 16 vCPUs (AMD EPYC).", "r²SCAN+rVV10 single point in our DFT code, 5 runs (108 to 109 atoms): 43 to 91 s each on 16 vCPUs (AMD EPYC).", "r²SCAN+rVV10 relaxation in our DFT code, 11 runs (109 atoms): 107 to 9,169 s each on 16 vCPUs (AMD EPYC, Intel Xeon).", "HSE06 single point in our DFT code (108 atoms): 14 s on one H100.", "HSE06 relaxation in our DFT code, 10 runs (109 atoms): 13 to 59 s each on one H100.", "HSE06 search for a lower electronic state in our DFT code, 3 runs (109 atoms): 51 to 67 s each on one H100.", "r²SCAN+rVV10 search for a lower electronic state in our DFT code, 4 runs (109 atoms): 447 to 1,790 s each on 16 vCPUs (AMD EPYC, Intel Xeon).", "screened hybrid single point in our DFT code (108 atoms): 31 s on one H200.", "screened hybrid single point with a search for a lower electronic state in our DFT code, 3 runs (109 atoms): 51 to 135 s each on one H100.", "rev-vdW-DF2 single point in our DFT code (108 atoms): 26 s on 16 vCPUs (AMD EPYC).", "rev-vdW-DF2 relaxation with a search for a lower electronic state in our DFT code, 3 runs (109 atoms): 47 to 230 s each on 16 vCPUs (AMD EPYC).", "r²SCAN+rVV10 spin–orbit single point in our DFT code (108 atoms): 15 s on one H200.", "r²SCAN+rVV10 spin–orbit single point with a search for a lower electronic state in our DFT code, 3 runs (109 atoms): 28 to 60 s each on one H100."]}